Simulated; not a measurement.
{"formula": "NbMnNi2", "space_group": "P4/mmm", "property": "magnetic ground state among collinear orders", "method": {"name": "r²SCAN", "program": "dft", "known_error": "On metals of V to Ni other than oxides and halides in our tests, it told rightly whether a magnet has a net moment or is an antiferromagnet in 82 of 96, made strong magnets' net moments 14% too large on average, and gave moments to 13 of 22 that have no magnetic order. Its competing phases and elements may have used any of our builds. Put on one zero, their energies agreed within 0.13 meV per atom in nine of ten, but about one magnetic run in fifty ended in another state."}, "notes": ["The moments are spins alone, and a site's is that within a sphere whose radius is about 0.4 of its atom's shortest bond.", "Moments that are too large can reverse the polarisation's sign, as they do in iron.", "In our tests r²SCAN made most magnetic metals' net moments too large, a few by over half. A weak moment can be several times too large, and even a large one may not be real."], "caution": "Some of these results are doubtful; see the notes after them.", "structure": {"cell": {"a": 3.669, "c": 3.756}, "sites": [["Nb", "1a", 0, 0, 0], ["Mn", "1c", 0.5, 0.5, 0], ["Ni", "2e", 0, 0.5, 0.5]], "relaxed_in": "r²SCAN", "starting_structure": "a calculated one from the Alexandria database"}, "values": {"magnetic_order": "ferrimagnetic", "kind_of_order_is_decided_in_this_method": true, "net_moment_μB_per_formula_unit": 1.87, "magnetisation_T": 0.43, "site_moments_μB": {"Nb": -0.66, "Mn": 2.79, "Ni": 0.03}, "spin_polarisation_at_fermi_level_percent": -89, "list_of_orders": [{"order": "parallel spins on Mn with Nb opposed", "energy_meV_per_magnetic_atom": 0}, {"order": "spins opposed in none of the Mn–Mn pairs at 3.66 Å and half at 3.76 Å", "energy_meV_per_magnetic_atom": 107}, {"order": "spins opposed in none of the Mn–Mn pairs at 3.66 Å and all at 3.76 Å", "energy_meV_per_magnetic_atom": 188}, {"order": "spins opposed in all of the Mn–Mn pairs at 3.66 Å and none at 3.76 Å", "energy_meV_per_magnetic_atom": 297}]}, "ground_state": {"method": "r²SCAN", "program": "dft", "energy_above_hull_meV_per_atom": 101}, "notes_on_the_results": {"notes": ["By their coarse meshes of k-points, the list's energies can be several meV off.", "The polarisation is averaged over about 0.1 eV, and is negative since it favours the minority spin.", "This is the lowest state found from nine collinear starts. The list's distances and energies, per Mn, are from rougher runs with fewer k-points, on the structure relaxed from parallel spins. With the two compared states relaxed and with the full k-points, the best other state of short period whose large spins aren't parallel (spins opposed in none of the pairs at 3.66 Å and all at 3.76 Å) lies 187 meV per Mn higher. An order that turns over less often, as with two layers up and two down, or unevenly, as with one spin in four, lies closer to parallel spins, at +107 meV per Mn in the rougher runs, but isn't counted as the best other state. The list leaves out further states, from +303 up."]}}